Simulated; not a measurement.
{"formula": "Sc6CuP2", "space_group": "P-62m", "property": "orbital make-up of the electronic states", "method": {"name": "r²SCAN, with Löwdin's projections of the states", "program": "our DFT code", "known_error": "In our tests on 61 crystals, our DFT code and VASP agreed within 0.05 eV on a centre and 1 point on a share nine times in ten, but another choice of orbitals often changes a share by 10 to 60% of itself, and typically moves a centre by 0.1 eV, or by 0.3 for an early metal's d and 0.7 for a metal's p."}, "notes": ["Our DFT code projects the states on free atoms' orbitals, made orthogonal by Löwdin's method, and our own script averages over energy, so counts and shares are approximate.", "A shell's centre is the mean energy of the middle 80% of its filled states, over all its element's atoms, and its marks are the means around their 10% and 90% points. Its count includes its share of the bonds, so a formally empty shell has one too.", "Energies are from the Fermi level, and states are counted down to −12 eV, or −17 for Sc 3d and P 3p. A shell may have gaps between its marks, so its centre is a mean and needn't be a level. Weight in a distant band can pull a mark far out, and the centre too.", "Densities of states are of both spins, and are converged to about 5%, except beside narrow peaks and in dips. Those at the Fermi level are averaged over about 0.1 eV, so beside a steep edge they take in its tail.", "The rest of the states lies in shells that aren't named, such as most elements' outer s, or in no orbital, as between the atoms. Most metals' empty p shells aren't projected on, so their neighbours' counts and shares take in part of that weight.", "The d shell of Sc is wide enough to take in part of the neighbours' states, so its weight in the filled states and at the Fermi level can be too high.", "The remaining notes are on the crystal's structure and ground state.", "r²SCAN can give a metal moments that are too large, or that the real one lacks, and can choose the wrong order."], "structure": {"cell": {"a": 7.216, "c": 3.835}, "sites": [["Sc", "3f", 0.414, 0, 0], ["Sc", "3g", 0.7466, 0, 0.5], ["Cu", "1a", 0, 0, 0], ["P", "2d", "1/3", "2/3", 0.5]], "relaxed_in": "r²SCAN", "starting_structure": "a calculated one from the Alexandria database"}, "values": {"filled_shells": {"Sc 3d": {"electrons_per_atom": 1.9, "centre_eV": -1.74, "lower_mark_eV": -4.8, "upper_mark_eV": -0.3}, "Cu 3d": {"electrons_per_atom": 9.6, "centre_eV": -3.62, "lower_mark_eV": -3.9, "upper_mark_eV": -3.4}, "P 3p": {"electrons_per_atom": 4.1, "centre_eV": -3.76, "lower_mark_eV": -5.0, "upper_mark_eV": -2.2}}, "states_at_the_fermi_level_per_eV_per_atom": 0.55, "mean_states_per_eV_per_atom_in_ranges_from_the_fermi_level": {"−1.5 to 0 eV": 0.66, "−0.3 to 0 eV": 0.58, "0 to 0.3 eV": 0.8, "0 to 1.5 eV": 0.9}, "shares_at_the_fermi_level_percent": {"Sc 3d": 85, "P 3p": 2, "Cu 3d": 2, "the rest": 10}, "states_at_the_fermi_level_per_eV_per_atom_of_its_element": {"Sc 3d": 0.7, "Cu 3d": 0.099, "P 3p": 0.06}}, "ground_state": {"method": "r²SCAN", "program": "our DFT code", "energy_above_hull_meV_per_atom": 59, "magnetic_order": "ferromagnetic"}, "notes_on_the_results": {"notes": ["Within 1.5 eV of the Fermi level the density of states, per eV and atom and averaged over about 0.1 eV, is highest (1.16) at +0.30 eV. Within 1.5 eV of the Fermi level it is lowest (0.44) at −1.30 eV."]}, "run_times": {"this_property": ["Our DFT code, r²SCAN single point with density of states (9 atoms, 324 k-points, 2,057-point k-mesh for the density of states, spin-polarised): 52 s on 16 vCPUs (AMD EPYC)."]}}